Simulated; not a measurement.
{"series": "AlHF* → AlH* + F*, on the clean faces of conductors", "what_changes": "the face", "about": "These values are gathered from the members' own records, and the series may have further members that aren't given here. A pair of members is compared in the methods that have both. The methods disagree on it if two put it in opposite orders, each by more than any stated margin, and it's otherwise too close to tell if one is within that margin. Signs are counted likewise. A percentage is null where the mean size is within the margin. Agreement between methods doesn't show that they're right.", "quantities": [{"quantity": "the reaction's energy, in eV", "methods_and_checks": ["Plane-wave PAW DFT. rev-vdW-DF2 made the structures and vibrations, from starts that learned potentials proposed, and r²SCAN+rVV10, optB88-vdW and RPBE are single points on those structures. optB88-vdW is close kin to rev-vdW-DF2, so their agreement shows little, and RPBE has no dispersion, so it binds large fragments too weakly. A star marks what is adsorbed. Each fragment is alone in its cell on a clean face, where a film that grows is crowded and rough. Energies are electronic, with no zero-point energy unless they say so. Against 9 binding energies of H, O and small molecules on Ru, Rh and Ir, derived from measurements, the mean absolute error was 0.33 eV (29% of the mean size) in rev-vdW-DF2, 0.49 (43%) in r²SCAN+rVV10, 0.33 (29%) in optB88-vdW and 0.29 (25%) in RPBE. In rev-vdW-DF2, all of them were too strong. RPBE's error is mostly that of NH₃ and two alkanes, which it binds too weakly or not at all. In rev-vdW-DF2, 7 differences between them of over 0.2 eV (0.61 on average) were 25% off, and 100% had the right sign. So rev-vdW-DF2 missed our pass mark (0.2 eV and 25%, with differences under 50% off and 85% right in sign). Trends between faces are barely tested. No measured case had a halogen, a precursor or a large ligand, or was on Mo or a compound. In all 26 whole reactions that were checked against tabulated enthalpies (of metal halides, carbonyls and RuO₄), all four methods put the way from the gaseous precursor to the film too far uphill, by a mean 1.6 to 1.9 eV a molecule (47% to 57% of the mean size). Their spread doesn't show this error, and how it's shared among the steps is unknown."], "members": [{"member": "Al₃Ta(110)", "rev-vdW-DF2": 0.61, "r²SCAN+rVV10": 0.78, "optB88-vdW": 0.61, "RPBE": 0.57}, {"member": "Al₃Ti(110)", "rev-vdW-DF2": 0.43, "r²SCAN+rVV10": 0.46, "optB88-vdW": 0.44, "RPBE": 0.42}, {"member": "CoAl(110)", "rev-vdW-DF2": 1.44, "r²SCAN+rVV10": 1.51, "optB88-vdW": 1.35, "RPBE": 1.56}, {"member": "D0₂₃-ZrAl₃(110)", "rev-vdW-DF2": 0.13, "r²SCAN+rVV10": 0.06, "optB88-vdW": 0.17, "RPBE": 0.12}, {"member": "Ir(111)", "note": "AlHF* is 1.43 eV higher in rev-vdW-DF2 in the lowest pose found with no bond past the usual limit.", "rev-vdW-DF2": 2.45, "r²SCAN+rVV10": 2.6, "optB88-vdW": 2.4, "RPBE": 2.51}, {"member": "IrAl(110)", "note": "AlHF* is 0.62 eV higher in rev-vdW-DF2 in the lowest pose found with no bond past the usual limit.", "rev-vdW-DF2": 1.57, "r²SCAN+rVV10": 1.83, "optB88-vdW": 1.42, "RPBE": 1.59}, {"member": "Mo(110)", "rev-vdW-DF2": 0.71, "r²SCAN+rVV10": 0.68, "optB88-vdW": 0.71, "RPBE": 1.0}, {"member": "NiAl(100)", "rev-vdW-DF2": -0.28, "r²SCAN+rVV10": -0.27, "optB88-vdW": -0.34, "RPBE": -0.32}, {"member": "NiAl(110)", "rev-vdW-DF2": 0.81, "r²SCAN+rVV10": 0.99, "optB88-vdW": 0.72, "RPBE": 0.84}, {"member": "Ni₂Al₃(10-11)", "rev-vdW-DF2": -0.19, "r²SCAN+rVV10": -0.25, "optB88-vdW": -0.23, "RPBE": -0.12}, {"member": "Pt(111)", "rev-vdW-DF2": 1.4, "r²SCAN+rVV10": 1.33, "optB88-vdW": 1.47, "RPBE": 1.49}, {"member": "Rh(111)", "note": "AlHF* is 1.21 eV higher in rev-vdW-DF2 in the lowest pose found with no bond past the usual limit.", "rev-vdW-DF2": 2.23, "r²SCAN+rVV10": 2.27, "optB88-vdW": 2.19, "RPBE": 2.37}, {"member": "RhAl(110)", "note": "AlHF* is 0.53 eV higher in rev-vdW-DF2 in the lowest pose found with no bond past the usual limit.", "rev-vdW-DF2": 1.3, "r²SCAN+rVV10": 1.45, "optB88-vdW": 1.18, "RPBE": 1.32}, {"member": "Ru(0001)", "rev-vdW-DF2": 1.75, "r²SCAN+rVV10": 1.77, "optB88-vdW": 1.78, "RPBE": 2.03}, {"member": "RuAl(100)", "rev-vdW-DF2": 0.29, "r²SCAN+rVV10": 0.44, "optB88-vdW": 0.27, "RPBE": 0.13}, {"member": "RuAl(110)", "rev-vdW-DF2": 1.36, "r²SCAN+rVV10": 1.51, "optB88-vdW": 1.34, "RPBE": 1.66}, {"member": "W(110)", "rev-vdW-DF2": 0.98, "r²SCAN+rVV10": 1.01, "optB88-vdW": 1.0, "RPBE": 1.25}, {"member": "γ-TiAl(110)", "rev-vdW-DF2": 0.28, "r²SCAN+rVV10": 0.33, "optB88-vdW": 0.29, "RPBE": 0.33}], "agreement": {"margin": 0.05, "all methods but RPBE": {"on_each_member's_sign": {"agree": 18, "disagree": 0}, "on_each_pair's_order": {"agree": 141, "disagree": 5, "too_close_to_tell": 7}}, "all methods": {"on_each_member's_sign": {"agree": 18, "disagree": 0}, "on_each_pair's_order": {"agree": 138, "disagree": 9, "too_close_to_tell": 6}}, "r²SCAN+rVV10 against rev-vdW-DF2": {"on_each_member's_sign": {"agree": 18, "disagree": 0}, "on_each_pair's_order": {"agree": 143, "disagree": 3, "too_close_to_tell": 7}, "mean_difference": 0.0683, "mean_absolute_difference_as_percent_of_the_mean_size": 9.3, "mean_absolute_difference_in_changes_between_members_as_percent_of_their_mean_size": 12.2}, "optB88-vdW against rev-vdW-DF2": {"on_each_member's_sign": {"agree": 18, "disagree": 0}, "on_each_pair's_order": {"agree": 147, "disagree": 0, "too_close_to_tell": 6}, "mean_difference": -0.0278, "mean_absolute_difference_as_percent_of_the_mean_size": 4.7, "mean_absolute_difference_in_changes_between_members_as_percent_of_their_mean_size": 7.3}, "RPBE against rev-vdW-DF2": {"on_each_member's_sign": {"agree": 18, "disagree": 0}, "on_each_pair's_order": {"agree": 145, "disagree": 3, "too_close_to_tell": 5}, "mean_difference": 0.0822, "mean_absolute_difference_as_percent_of_the_mean_size": 11.0, "mean_absolute_difference_in_changes_between_members_as_percent_of_their_mean_size": 16.0}}}, {"quantity": "the barrier, as the rise from the reactants to the highest of them, the top and the products, in eV", "methods_and_checks": ["Plane-wave PAW DFT. rev-vdW-DF2 made the structures and vibrations, from starts that learned potentials proposed, and r²SCAN+rVV10, optB88-vdW and RPBE are single points on those structures. optB88-vdW is close kin to rev-vdW-DF2, so their agreement shows little, and RPBE has no dispersion, so it binds large fragments too weakly. A star marks what is adsorbed. Each fragment is alone in its cell on a clean face, where a film that grows is crowded and rough. Energies are electronic, with no zero-point energy unless they say so. Against 15 barriers of small molecules on Ru, Rh, Ir and NiAl, derived from measurements (three are those of functionals that match molecular beams, one of them RPBE), the mean absolute error was 0.41 eV (46% of the mean size) in rev-vdW-DF2, 0.50 (55%) in r²SCAN+rVV10, 0.35 (39%) in optB88-vdW and 0.16 (18%) in RPBE. On average rev-vdW-DF2 put the 7 from the gas 0.56 eV (77%) too low, the 5 splittings on the surface 0.29 eV (31%) too low and the 3 recombinations 0.28 eV (22%) too high. In rev-vdW-DF2, 29 differences between them of over 0.2 eV (0.87 on average) were 58% off, and 86% had the right sign. So rev-vdW-DF2 missed our pass mark (0.2 eV and 25%, with differences under 50% off and 85% right in sign). RPBE met it. Trends between faces are barely tested. No measured case had a halogen, a precursor or a large ligand, or was on Mo or a silicide. In all 26 whole reactions that were checked against tabulated enthalpies (of metal halides, carbonyls and RuO₄), all four methods put the way from the gaseous precursor to the film too far uphill, by a mean 1.6 to 1.9 eV a molecule (47% to 57% of the mean size). Their spread doesn't show this error, and how it's shared among the steps is unknown."], "members": [{"member": "Al₃Ta(110)", "rev-vdW-DF2": 0.61, "r²SCAN+rVV10": 0.78, "optB88-vdW": 0.61, "RPBE": 0.59}, {"member": "Al₃Ti(110)", "rev-vdW-DF2": 0.52, "r²SCAN+rVV10": 0.62, "optB88-vdW": 0.53, "RPBE": 0.53}, {"member": "CoAl(110)", "rev-vdW-DF2": 1.52, "r²SCAN+rVV10": 1.65, "optB88-vdW": 1.43, "RPBE": 1.63}, {"member": "D0₂₃-ZrAl₃(110)", "rev-vdW-DF2": 0.44, "r²SCAN+rVV10": 0.5, "optB88-vdW": 0.45, "RPBE": 0.4}, {"member": "Ir(111)", "note": "AlHF* is 1.43 eV higher in rev-vdW-DF2 in the lowest pose found with no bond past the usual limit.", "rev-vdW-DF2": 2.45, "r²SCAN+rVV10": 2.6, "optB88-vdW": 2.4, "RPBE": 2.6}, {"member": "IrAl(110)", "note": "AlHF* is 0.62 eV higher in rev-vdW-DF2 in the lowest pose found with no bond past the usual limit.", "rev-vdW-DF2": 1.66, "r²SCAN+rVV10": 1.98, "optB88-vdW": 1.5, "RPBE": 1.71}, {"member": "Mo(110)", "rev-vdW-DF2": 1.08, "r²SCAN+rVV10": 1.13, "optB88-vdW": 1.04, "RPBE": 1.25}, {"member": "NiAl(100)", "rev-vdW-DF2": 0.46, "r²SCAN+rVV10": 0.54, "optB88-vdW": 0.44, "RPBE": 0.66}, {"member": "NiAl(110)", "rev-vdW-DF2": 0.81, "r²SCAN+rVV10": 0.99, "optB88-vdW": 0.72, "RPBE": 0.84}, {"member": "Ni₂Al₃(10-11)", "rev-vdW-DF2": 0.31, "r²SCAN+rVV10": 0.32, "optB88-vdW": 0.26, "RPBE": 0.39}, {"member": "Pt(111)", "note": "On a rigid slab the saddle has no imaginary mode, so its lowest one is left out of the rates.", "rev-vdW-DF2": 1.57, "r²SCAN+rVV10": 1.48, "optB88-vdW": 1.64, "RPBE": 1.75}, {"member": "Rh(111)", "note": "AlHF* is 1.21 eV higher in rev-vdW-DF2 in the lowest pose found with no bond past the usual limit.", "rev-vdW-DF2": 2.34, "r²SCAN+rVV10": 2.43, "optB88-vdW": 2.29, "RPBE": 2.45}, {"member": "RhAl(110)", "note": "AlHF* is 0.53 eV higher in rev-vdW-DF2 in the lowest pose found with no bond past the usual limit.", "rev-vdW-DF2": 1.41, "r²SCAN+rVV10": 1.67, "optB88-vdW": 1.27, "RPBE": 1.45}, {"member": "Ru(0001)", "rev-vdW-DF2": 1.99, "r²SCAN+rVV10": 2.08, "optB88-vdW": 1.94, "RPBE": 2.1}, {"member": "RuAl(100)", "rev-vdW-DF2": 0.58, "r²SCAN+rVV10": 0.77, "optB88-vdW": 0.53, "RPBE": 0.54}, {"member": "RuAl(110)", "rev-vdW-DF2": 1.36, "r²SCAN+rVV10": 1.51, "optB88-vdW": 1.34, "RPBE": 1.66}, {"member": "W(110)", "rev-vdW-DF2": 1.16, "r²SCAN+rVV10": 1.26, "optB88-vdW": 1.17, "RPBE": 1.38}, {"member": "γ-TiAl(110)", "rev-vdW-DF2": 0.47, "r²SCAN+rVV10": 0.56, "optB88-vdW": 0.48, "RPBE": 0.46}], "agreement": {"margin": 0.05, "all methods but RPBE": {"on_each_member's_sign": {"agree": 18, "disagree": 0}, "on_each_pair's_order": {"agree": 140, "disagree": 4, "too_close_to_tell": 9}}, "all methods": {"on_each_member's_sign": {"agree": 18, "disagree": 0}, "on_each_pair's_order": {"agree": 134, "disagree": 7, "too_close_to_tell": 12}}, "r²SCAN+rVV10 against rev-vdW-DF2": {"on_each_member's_sign": {"agree": 18, "disagree": 0}, "on_each_pair's_order": {"agree": 143, "disagree": 1, "too_close_to_tell": 9}, "mean_difference": 0.118, "mean_absolute_difference_as_percent_of_the_mean_size": 11.1, "mean_absolute_difference_in_changes_between_members_as_percent_of_their_mean_size": 13.0}, "optB88-vdW against rev-vdW-DF2": {"on_each_member's_sign": {"agree": 18, "disagree": 0}, "on_each_pair's_order": {"agree": 143, "disagree": 1, "too_close_to_tell": 9}, "mean_difference": -0.0389, "mean_absolute_difference_as_percent_of_the_mean_size": 4.4, "mean_absolute_difference_in_changes_between_members_as_percent_of_their_mean_size": 8.1}, "RPBE against rev-vdW-DF2": {"on_each_member's_sign": {"agree": 18, "disagree": 0}, "on_each_pair's_order": {"agree": 138, "disagree": 3, "too_close_to_tell": 12}, "mean_difference": 0.0917, "mean_absolute_difference_as_percent_of_the_mean_size": 9.0, "mean_absolute_difference_in_changes_between_members_as_percent_of_their_mean_size": 14.6}}}]}